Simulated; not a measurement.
{"formula": "H2O", "space_group": "Cmc2_1", "property": "band gap", "method": {"name": "HSE06, without phonons or spin–orbit coupling, but for the values that name the coupling", "program": "dft", "known_error": "In our tests on crystals of molecules or rare-gas atoms, HSE06's gap was 2 to 4.6 eV narrower than our G₀W₀'s and 3.8 narrower than one measured band gap, though 0.3 above one edge of absorption."}, "notes": ["HSE06's band edges were sought on its k-mesh, at points where the ground state's bands lie at or near their edges, and where its own levels pointed to a narrower gap. So a place that symmetry doesn't fix is usually taken from those bands, and is only rough.", "Coordinates of k are in the reciprocal axes of the conventional cell."], "values": {"band_gap_eV": 7.39, "gap_type": "indirect", "valence_top_at": "near k = (0.24, 1, 0)", "conduction_bottom_at": "Γ", "least_direct_gap_eV": 7.59, "least_direct_gap_at": "Γ", "band_gap_with_spin_orbit_eV": 7.39}, "measured": ["Measured on H2O (ice, P63/mmc): optical gap 7.4 eV (ultraviolet absorption edge)."], "structure": {"cell": {"a": 4.372, "b": 7.642, "c": 7.105}, "sites": [["H", "4a", 0, 0.037, 0], ["H", "4a", 0, 0.1617, 0.179], ["H", "8b", 0.1812, 0.2354, 0.4629], ["O", "4a", 0, 0.1612, 0.0397], ["O", "4a", 0, 0.1706, 0.4169]], "relaxed_in": "r²SCAN+rVV10", "starting_structure": "a measured one, of the deuterated compound, from the Crystallography Open Database"}, "ground_state": {"method": "r²SCAN+rVV10", "program": "dft", "energy_above_hull_meV_per_atom": 0, "band_gap_eV": 6.05, "magnetic_order": "none"}, "notes_on_the_results": {"notes": ["Spin–orbit coupling doesn't change the gap in r²SCAN on this structure, and so is taken not to change HSE06's.", "The remaining notes are on the crystal's structure and ground state.", "Its volume ends 8% smaller than in the measured structure from which it began. The calculation leaves out thermal and zero-point expansion."]}, "run_times": {"this_property": ["HSE06 single point with band energies (12 atoms, 75 k-points, bands at 6 k-points): 9 s on 16 vCPUs (AMD EPYC).", "r²SCAN single point, 2 runs (12 atoms): 6 s (108 k-points) and 11 s (400 k-points) on 4 vCPUs (AMD EPYC).", "r²SCAN single point with band energies, 2 runs (12 atoms, 108 k-points): 7 s (bands at 11 k-points) and 8 s (bands at 107 k-points) on 4 vCPUs (AMD EPYC).", "r²SCAN+SOC single point with band energies (12 atoms, 108 k-points, with a search for the band edges over many further k-points): 8 s on 16 vCPUs (AMD EPYC).", "Together these used 6.7 vCPU-minutes.", "Of these, the runs added for a study of the band edges with spin–orbit coupling (methods run: r²SCAN, r²SCAN+SOC) used 4.3 vCPU-minutes.", "A calculation may also rest on runs that weren't added for it."]}}